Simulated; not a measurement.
{"formula": "LaMn2Ge2", "space_group": "I4/mmm", "property": "magnetic moments under pressure", "method": {"name": "r²SCAN, from cells of slightly less and more volume with the shape and atoms relaxed, at 0 K", "program": "dft", "known_error": "In our tests of r²SCAN on three strongly magnetic metals, the net moment's fall with pressure was within 12% of the measured one in two of them, but three times too small in YFe₂, and in 29 crystals whose d ln m/d ln V was 1 or more, another meta-GGA found no magnetic order in half, and typically differed by a factor of two in the rest."}, "notes": ["r²SCAN can give V, Cr or Mn moments that are too large, or that the real metal lacks, and may then make it far too soft. In one test, on ten metals in which a third or more of the atoms were of those elements and had at least 1 μB, three bulk moduli were 24 to 43% below the measured ones, and the rest within 18%.", "The remaining notes are on the crystal's structure and ground state.", "r²SCAN can give a metal moments that are too large, or that the real one lacks, and can choose the wrong order.", "r²SCAN's large moments on Mn made several metals' volumes over 5% too large in our tests."], "caution": "The crystal's structure or ground state is in some doubt; see the notes after the results.", "structure": {"cell": {"a": 4.235, "c": 11.003}, "sites": [["La", "2a", 0, 0, 0], ["Mn", "4d", 0, 0.5, 0.25], ["Ge", "4e", 0, 0, 0.3798]], "relaxed_in": "r²SCAN", "starting_structure": "a calculated one from the Materials Project"}, "values": {"log_moment_slope_with_log_volume": 0.54, "hydrostatic_bulk_modulus_GPa": 78.9}, "ground_state": {"method": "r²SCAN", "program": "dft", "energy_above_hull_meV_per_atom": 0, "magnetic_order": "antiferromagnetic"}, "notes_on_the_results": {"notes": ["With 2% less and more volume (steps of 0.02 in ln V), and the shape and atoms relaxed, in the same magnetic order, the pressure changes by +1.65 and −1.51 GPa, which is a bulk modulus of 78.9 GPa. Each 1% of volume changes a by 0.30% and c by 0.39%.", "The integral of the spin density's size, which is 1.71 μB per atom, changes by −1.09% when squeezed and by +1.05% when stretched, so d ln m/d ln V is 0.54.", "The remaining notes are on the crystal's structure and ground state.", "In its magnetic order, a distortion shifts atoms by up to 0.03 Å, which is averaged out in the structure that is given."]}, "run_times": {"this_property": ["r²SCAN relaxation in a fixed cell, 5 runs (20 atoms, 288 k-points, spin-polarised): from 54 s (2 steps) to 3.4 min (3 steps) on 16 vCPUs, summing to 10 min."]}}